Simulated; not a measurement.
{"formula": "Co2GeAs", "space_group": "P2_1/c", "property": "plasma frequency and Fermi velocity", "method": {"name": "r²SCAN", "program": "The DFT code and BoltzTraP2 26.3.1", "known_error": "In our tests on 28 metals, its plasma frequencies missed the measured ones by 13% in the median and were mostly too high, most of all in the magnets Fe and FeSn, at 1.7 and 2.6 times the measured."}, "notes": ["BoltzTraP2 interpolated the bands from 1998 irreducible k-points. The sums over the Fermi surface are at 300 K, without spin–orbit coupling. The plasma frequency is Drude's, unscreened. All electrons are taken to have one mean free path λ, which isn't calculated. Correlations that make electrons heavier are left out."], "structure": {"cell": {"a": 6.818, "b": 5.854, "c": 5.187, "beta": 90}, "sites": [["Co", "4e", 0.1169, 0.2035, 0.4973], ["Co", "4e", 0.3666, 0.7006, -0.0002], ["Ge", "4e", 0.3795, 0.0886, 0.197], ["As", "4e", 0.1296, 0.5773, 0.3044]], "relaxed_in": "r²SCAN", "starting_structure": "a calculated one from the Alexandria database"}, "values": {"plasma_frequency_eV": 2.89, "rms_fermi_velocity_1e5_m_per_s": 4.47, "resistivity_times_mean_free_path_1e-16_ohm_m2": 27.7, "lowest_plasma_frequency_eV": 2.18, "highest_plasma_frequency_eV": 3.76, "resistivity_times_mean_free_path_along_best_axis_1e-16_ohm_m2": 17.0, "resistivity_times_mean_free_path_along_worst_axis_1e-16_ohm_m2": 48.8}, "ground_state": {"method": "r²SCAN", "program": "dft", "energy_above_hull_meV_per_atom": 0, "magnetic_order": "none"}, "notes_on_the_results": {"notes": ["The plasma frequency is 3.76 eV along a, 2.48 along b and 2.18 along c, with a root mean square of 2.89. On their own k-mesh, these sums have 0.21 states per eV and atom at the Fermi level.", "The resistivity times λ is 17.0 × 10⁻¹⁶ Ω m² along a, 34.7 along b and 48.8 along c, with a harmonic mean of 27.7."]}, "run_times": {"this_property": ["r²SCAN single point with band energies, 9 runs (16 atoms, 240 k-points): from 25 s (bands at 109 k-points) to 87 s (bands at 666 k-points) on 16 vCPUs (Intel Xeon), summing to 8.4 min.", "BoltzTraP2, band interpolation and Boltzmann transport, 4 runs (16 atoms): from 3 s (8 bands, 109 irreducible k-points) to 26 s (9 bands, 1,998 irreducible k-points) on 4 vCPUs (AMD EPYC), summing to 37 s.", "Together these used 2.3 vCPU-hours."]}}